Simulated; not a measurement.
{"formula": "Cu2AlBS4", "space_group": "I-4", "property": "point defect", "of": {"defect": "B vacancy"}, "method": {"name": "r²SCAN supercell at one k-point, searched from several starting structures in PBEsol, corrected for its size, and set against HSE06's band edges", "program": "VASP 6.6.1, with our DFT code for the band edges and the permittivity, and pydefect 0.10.1 for the correction", "known_error": "This sort of defect wasn't checked systematically, but donors' levels deeper than 0.1 eV were 0.4 eV from measured ones on average, and anion vacancies' 0.6 eV; formation energies were 0.5 eV off for Schottky and Frenkel pairs, nearly all in halides, and a like calculation of neutral oxygen vacancies was 0.8 eV off."}, "notes": ["At a charge of −1 or above, the vacancy's holes can bond the anions around it in many ways. So further starting structures brought those anions together, or moved one towards the empty site. The most promising new structures, if any, were also relaxed in r²SCAN, and count where it finds them clearly lower. A still lower one isn't ruled out.", "The remaining notes are on the crystal's structure and ground state.", "r²SCAN puts Cu's and Ag's filled d levels too high, so such a compound's gap is typically 0.6 to 1.1 eV too narrow, and can close."], "caution": "Some of these results are doubtful; see the notes after them.", "structure": {"cell": {"a": 5.122, "c": 9.85}, "sites": [["Cu", "2a", 0, 0, 0], ["Cu", "2c", 0, 0.5, 0.25], ["Al", "2b", 0, 0, 0.5], ["B", "2d", 0, 0.5, 0.75], ["S", "8g", 0.2192, 0.2794, 0.6362]], "relaxed_in": "r²SCAN", "starting_structure": "a calculated one, made by putting other elements into a structure from the Materials Project or the Crystallography Open Database and relaxing it with the learned potential PET-OMat"}, "values": {"host_band_gap_eV": 3.0, "stable_charges": null, "transition_levels": [{"charges": "0/-1", "above_valence_band_eV": null, "below_conduction_band_eV": null}, {"charges": "-1/-2", "above_valence_band_eV": null, "below_conduction_band_eV": null}, {"charges": "-2/-3", "above_valence_band_eV": null, "below_conduction_band_eV": null}], "formation_energy_with_fermi_level_at_valence_band_top_eV": {"0": null, "-1": null, "-2": null, "-3": 6.44}, "formation_energy_with_fermi_level_in_mid_gap_eV": null, "growth_for_these_energies": {"favours_the_defect": "most", "chemical_potentials_from_elements_at_0_K_eV": {"B": -0.71}, "in_equilibrium_with": ["the phases into which the crystal would decompose, in its place", "solid CuBS₂ from the Materials Project", "solid B₂S₃ from our own calculations", "solid Cu₃BS₄ from Alexandria"]}, "opposite_growth": {"chemical_potentials_from_elements_at_0_K_eV": {"B": -0.3}, "in_equilibrium_with": ["the phases into which the crystal would decompose, in its place", "solid CuBS₂ from the Materials Project", "solid CuB₄S₂ from our own calculations"], "adds_to_formation_energy_eV": 0.41}, "unpaired_electrons": {"0": 1, "-1": 2, "-2": 1, "-3": 0}}, "ground_state": {"method": "r²SCAN", "program": "our DFT code", "energy_above_hull_meV_per_atom": 12, "magnetic_order": "none"}, "notes_on_the_results": {"notes": ["Charges from +1 to −3 were calculated, in a supercell of 48 atoms whose images lie 9.5 Å apart. There, at one mean-value k-point, away from Γ, VASP relaxed 23 defect structures with PBEsol, and then, with r²SCAN, the best at each charge that the defect held. A relaxation stops, often at its first step in the second functional, once it is predicted to gain under 4 meV more in the first or 8 meV in the second, and that gain is counted. One that runs out of steps may have up to 50 meV left. The size correction (after Kumagai and Oba) uses a static permittivity of 8.5.", "Aligned by the mean electrostatic potential, HSE06's valence-band top lies 0.76 eV below r²SCAN's, and its conduction-band bottom 0.08 eV above r²SCAN's, whose gap is 2.16 eV with the supercell's settings. Unless it is said below, a deep level stays put while those edges move, so its depth changes by that edge's shift.", "At a charge of 0 the hole has a wide orbital made of the band's own states, so that hole's energy is counted from the valence-band top, and moves with it from r²SCAN to HSE06. It isn't clear whether one of its orbitals shifts with a band edge from r²SCAN to HSE06, which leaves its donor level and its acceptor level unsettled.", "At a charge of −3, its 4 nearest S (at first 1.95 Å away) move about 0.15 Å outwards. At a charge of −2, with one unpaired electron and 58% of the atoms' spin on three S and four Cu, its 4 nearest S (at first 1.95 Å away) move about 0.15 Å outwards. At a charge of −1, with two unpaired electrons, its 4 nearest S (at first 1.95 Å away) move about 0.15 Å outwards. At a charge of 0, with one unpaired electron and 58% of the atoms' spin on four Cu and two S, its 4 nearest S (at first 1.95 Å away) move about 0.15 Å outwards.", "These energies put the crystal 12 meV per atom above its competing phases of other formulas, which is within the functional's error, so it is taken as level with them, which narrows the chemical potentials' range or fixes them.", "The following capture's numbers are only for information, and aren't settled, since the energy of one of its two charges isn't. At a charge of −2 the defect can capture a hole from the valence-band top, which frees 1.58 eV. The atoms then move, by 0.7 amu^½ Å in mass-weighted distance, and give 0.08 eV to phonons, so the emission peaks at 1.50 eV. Of that relaxation, 0.06 eV is the correction for the cell's size, mostly for the ions' polarisation beyond it. The motion and its forces are only those within the cell. They relax too little within the cell for the phonons' energy to be told from noise, but by a classical estimate the band is 0.15 eV wide at half its height at 300 K. As it came, that energy is 52 meV, for a Huang–Rhys factor of 1.6, which is only for information. The two states' parabolas cross 6.7 eV up, which is the classical barrier to capture without light. Any error in HSE06's gap passes into these energies. With so little relaxation the barrier can't be told from noise either. In our tests in GaN, this method's emission peaks were 0.15 to 0.9 eV too low.", "This method gives each carrier all of its band edge's move from r²SCAN to HSE06, or none of it, though a carrier may really take a part. Carriers that several atoms near the defect share are given none, which may leave the calculated state too low at a charge of +1, 0, −1 and −2. Carriers in a wide orbital are given all of it, which raises the calculated state by 1.5 eV at a charge of +1, and may be too much. So the energy at a charge of +1, 0, −1 or −2 turns on that, and isn't settled. That leaves the list of stable charges, the formation energy in mid-gap and the levels (0/−1), (−1/−2) and (−2/−3) unsettled.", "These further numbers aren't settled. At a charge of −2 the search for a trapped hole found one that is bound by 1.72 eV, but only 18% of it lies on its leading atom. The distortion that traps the hole costs 0.11 eV, so that its light would peak at 1.17 eV.", "These numbers aren't settled, and are only for information. The charges that came out stable are 0, −1, −2 and −3. With the Fermi level at the valence-band top, the formation energy came out at 2.85 eV at a charge of +1, 2.58 eV at 0, 2.78 eV at −1 and 4.36 eV at −2. Counted from the valence-band top, the runs put the level (0/−1) at 0.20 eV, the level (−1/−2) at 1.58 eV and the level (−2/−3) at 2.08 eV. In mid-gap the formation energy came out at 1.28 eV.", "With the Fermi level less than 0.85 eV below the conduction-band bottom its energy is below zero, so it would form until it had pushed the Fermi level back.", "The size correction reaches 2.6 eV, so the energy at a charge of −3 is less sure. Each charge's spin was chosen at a k-point that splits degenerate levels, and in PBEsol unless another came close there, so a higher one may be the true one. HSE06 often makes so wide a gap too narrow, by a few tenths of an eV or, in the widest, by over 2 eV, so levels may lie further from one edge or both than is given, and one just inside the true gap may be missed. The edges' error also passes into the formation energies of charged states, and of those with a shallow or localised carrier."]}, "run_times": {"this_property": ["Our DFT code, r²SCAN single point (8 atoms, 75 k-points): 6 s on 4 vCPUs (AMD EPYC).", "Our DFT code, HSE06 single point with band energies (8 atoms, 75 k-points, bands at 4 k-points): 32 s on 16 vCPUs (AMD EPYC).", "Our DFT code, r²SCAN single point with band energies (8 atoms, 128 k-points, bands at 4 k-points): 6 s on 4 vCPUs (AMD EPYC).", "Our DFT code, r²SCAN DFPT Γ-point phonons, permittivity and Born charges with their ground state (8 atoms, 128 k-points, further k-points of its own for the field's response): 17 s on 16 vCPUs (AMD EPYC).", "pydefect, finite-size charge corrections, 34 runs: 2 to 3 s each on 4 vCPUs (AMD EPYC), summing to 84 s.", "Its runs, timed or not, include those on the perfect crystal, and any on an element, but not those behind its hull of competing phases."]}}